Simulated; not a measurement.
{"material": "amorphous Al₃₉Hf₃₇Zr₂₄ oxide", "nominal_atomic_percent": {"Al": 13.9, "Hf": 13.19, "O": 64.35, "Zr": 8.56}, "how_its_cells_were_made": "The learned potential PET-MAD-S 1.6 cooled 6 melts of about 100 atoms (starting temperature 4200 to 4500 K) at 92 to 98 K/ps, with its pressure corrected to DFT's, to 45% of their starting temperature, and then to 300 K in a few ps. VASP, in r²SCAN+rVV10 without spin, then relaxed each glass's atoms and volume at 0 K. Springs kept the hot anions from pairing. So fast a quench leaves more disorder than a real glass has, and the composition may really crystallise or unmix.", "cell": "Number 1 of 6. One cell's values scatter about the glass's.", "atoms_in_the_cell": {"Al": 14, "Hf": 13, "O": 65, "Zr": 9}, "structure": {"method": "A learned potential's quench, last relaxed in r²SCAN+rVV10 by our DFT code.", "cubic_cell_side_angstrom": 10.553, "positions_angstrom": {"Al": [[9.35, 7.11, 5.36], [0.7, 9.52, 3.66], [5.21, 3.18, 5.75], [0.74, 0.81, 1.31], [10.49, 0.9, 5.53], [7.3, 4.49, 4.29], [4.12, 4.37, 1.11], [6.96, 4.78, 0.89], [10.32, 7.35, 2.48], [8.29, 2.16, 0.56], [5.83, 0.66, 7.33], [7.57, 1.51, 4.84], [2.94, 7.21, 8.17], [8.15, 8.96, 7.65]], "Hf": [[3.39, 9.6, 2.48], [6.03, 9.52, 4.3], [5.62, 6.79, 9.55], [8.6, 9.91, 2.08], [5.58, 3.11, 9.05], [8.97, 7.48, 10.03], [5.45, 1.76, 2.33], [1.9, 6.58, 4.56], [0.16, 5.31, 8.01], [1.95, 3.22, 9.75], [3.5, 10.34, 9.89], [3.01, 9.45, 6.26], [5.19, 6.68, 5.66]], "O": [[9.56, 1.13, 1.25], [0.24, 6.06, 6.0], [9.77, 8.88, 8.44], [6.53, 2.41, 7.09], [10.27, 5.58, 2.99], [10.15, 1.41, 8.63], [7.46, 0.31, 3.51], [8.45, 3.1, 4.47], [3.58, 2.64, 5.07], [1.74, 4.6, 4.38], [4.65, 0.28, 3.56], [1.78, 0.6, 2.77], [3.6, 6.7, 9.76], [9.09, 6.17, 8.6], [4.04, 0.55, 6.84], [0.09, 9.24, 2.02], [5.25, 0.96, 9.16], [4.34, 3.31, 7.38], [3.84, 3.12, 2.4], [0.05, 7.9, 4.29], [7.3, 10.45, 8.13], [2.33, 9.21, 4.34], [1.73, 3.83, 7.78], [5.05, 8.95, 9.81], [7.44, 6.55, 0.47], [4.74, 8.3, 2.94], [2.29, 4.94, 1.02], [4.76, 6.75, 7.67], [4.18, 0.53, 1.1], [1.34, 10.47, 10.44], [8.57, 3.84, 1.02], [9.63, 3.85, 6.94], [1.77, 7.24, 2.57], [6.36, 4.89, 9.43], [1.36, 6.71, 8.89], [6.1, 2.57, 4.19], [10.48, 6.74, 0.71], [6.45, 0.32, 5.71], [2.93, 8.8, 0.7], [0.21, 4.27, 9.84], [1.3, 2.47, 0.93], [6.0, 4.78, 5.52], [2.65, 9.11, 8.33], [5.84, 3.35, 0.93], [6.57, 7.46, 4.38], [0.95, 2.34, 5.39], [8.39, 8.32, 6.11], [5.13, 5.9, 1.06], [1.2, 0.1, 6.57], [3.86, 3.65, 10.03], [6.95, 5.15, 2.71], [8.57, 7.87, 2.55], [7.62, 2.43, 9.5], [2.54, 7.43, 6.41], [8.56, 5.6, 4.93], [7.22, 8.03, 8.89], [4.85, 8.78, 5.8], [10.04, 0.07, 4.12], [3.83, 6.2, 4.43], [2.46, 1.44, 8.83], [7.01, 1.05, 1.09], [8.88, 1.16, 6.13], [0.2, 3.13, 3.05], [6.65, 9.15, 1.63], [8.61, 9.48, 0.06]], "Zr": [[10.55, 4.33, 1.42], [6.46, 7.19, 2.34], [8.64, 2.35, 7.74], [10.18, 4.24, 4.8], [2.6, 2.25, 6.83], [0.6, 10.3, 8.61], [2.17, 2.74, 3.52], [2.07, 6.93, 0.51], [6.66, 10.05, 10.17]]}}, "density": {"method": "The volume that VASP's r²SCAN+rVV10 gave after the learned potential's quench.", "known_error": "It was 4% from the measured density (root mean square) in 45 oxide glasses and dense films.", "g_per_cm3": 6.44}, "thermal_conductivity": {"method": "Calculated by the harmonic theory of Allen and Feldman, in r²SCAN+rVV10 without spin, by our plane-wave PAW DFT code. That relaxed the cell's atoms again at its volume, to 0.003 eV/Å, and found its force constants by perturbation theory, at 500 eV and Γ. They were interpolated to 4×4×4 wavevectors, with the long-ranged forces of the Born charges. A mode's diffusivity sums its couplings to the others by the heat flux, and we gave that sum's delta function a Gaussian's standard deviation of 1.3 meV, which is four spacings of the lower half of the modes. The modes have Bose–Einstein statistics, and the structure is frozen at every temperature. Anharmonicity, the long free paths of sound waves, any electrons' heat and a film's interfaces are left out.", "known_error": "It usually reads low, and it failed its check on films. For about 55 bulk oxide glasses at room temperature, it gave a median 0.8 of the measured value, and 0.65 to 1.1 for eight in ten. About a quarter of those were measured as diffusivities, which we multiplied by our own heat capacities. For 19 oxide and nitride films the median was 0.8 too, but that range was 0.5 to 1.6, and it predicted the changes between one laboratory's films no better than assuming none. In–Zn and In–Ga–Zn oxides read 0.45 to 0.75, and no oxide of Hf or Zr could be checked. Other temperatures are nearly unchecked, and the cold values can be much lower still, as Si₃N₄'s was at 100 K.", "at_300_k_w_per_m_k": 0.913, "along_x_y_and_z_at_300_k_w_per_m_k": [0.934, 0.874, 0.932], "by_temperature_w_per_m_k": {"100 K": 0.396, "150 K": 0.581, "200 K": 0.726, "250 K": 0.834, "300 K": 0.913, "400 K": 1.01, "500 K": 1.07, "600 K": 1.11}}, "dielectric_response": {"method": "Perturbation theory in r²SCAN+rVV10 by our DFT code, on a shifted 2×2×2 mesh, with the ions' part from the harmonic modes at Γ. One soft mode can dominate that part in a cell.", "known_error": "These weren't themselves checked against measurements. In 356 oxide cells both constants were a median 2% above those of a method in VASP, whose static constant erred by about 25% against measured oxides. That one was 1.6 to 1.8 times too high for five of nine films with much La or Zr, and only 0.4 to 0.6 of the four highest measured constants, those of Nb₂O₅, SrTa₂O₆, LaLuO₃ and a bismuth borate.", "electronic_dielectric_constant": 3.98, "static_dielectric_constant": 17.9, "mean_born_charges_e": {"Al": 3.01, "Hf": 4.91, "O": -2.31, "Zr": 4.9}}, "run_times": ["r²SCAN+rVV10 relaxation, perturbation theory with a field and Allen–Feldman sums in our DFT code (101 atoms): 557 s on 16 vCPUs (AMD EPYC)."]}